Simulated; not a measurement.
{"formula": "TlCuPSe3", "space_group": "P2_1/c", "property": "effective masses", "method": {"name": "r²SCAN without spin–orbit coupling or phonons, as the bare bands' conductivity masses, averaged over each edge's carriers at 300 K", "program": "The DFT code and BoltzTraP2 26.3.1", "known_error": "Without spin–orbit coupling, masses in compounds of Tl, Pb, Bi, Po or At can be far off, and in our tests on two lead chalcogenides were about four times the measured ones or more."}, "notes": ["A carrier's mass is the harmonic mean over directions.", "The distance to the next band is the least at one k-point, among the states within 0.1 eV of the edge.", "Spin–orbit coupling on its heavy atoms can change the masses markedly.", "Coordinates of k are in the reciprocal axes of the conventional cell.", "The remaining notes are on the crystal's structure and ground state.", "r²SCAN puts Cu's and Ag's filled d levels too high, so such a compound's gap is typically 0.6 to 1.1 eV too narrow, and can close.", "With spin–orbit coupling a gap in r²SCAN is usually too narrow, so it needn't be nearer the real one than the gap without."], "caution": "Some of these results are doubtful; see the notes after them.", "structure": {"cell": {"a": 7.634, "b": 9.256, "c": 11.476, "beta": 130.62}, "sites": [["Tl", "4e", 0.2149, 0.032, 0.2537], ["Cu", "4e", 0.4162, 0.164, 0.734], ["P", "4e", 0.426, 0.6019, 0.4297], ["Se", "4e", 0.1763, 0.5259, 0.1931], ["Se", "4e", 0.27, 0.2226, 1.0064], ["Se", "4e", 0.2707, 0.7236, 0.5093]], "relaxed_in": "r²SCAN", "starting_structure": "a measured one from the Crystallography Open Database"}, "values": {"electron_mass_mₑ": 0.58, "electron_masses_by_direction_mₑ": {"at 8° from a": 0.45, "along b": 0.68, "at 8° from the normal to the ab plane": 0.69}, "electron_density_of_states_mass_mₑ": 1.1, "effective_density_of_conduction_states_at_300_K_per_cm3": 2.9e+19, "conduction_bottom_at": "zone-boundary point k = (0, 0.5, 0.5)", "distance_to_the_next_conduction_band_eV": 0.0, "hole_mass_mₑ": 2.5, "hole_masses_by_direction_mₑ": {"at 12° from c": 2.1, "along b": 2.5, "at 12° from the normal to the bc plane": 3.2}, "hole_density_of_states_mass_mₑ": 5.1, "effective_density_of_valence_states_at_300_K_per_cm3": 2.9e+20, "valence_top_at": "near k = (0, 0.32, 0)", "distance_to_the_next_valence_band_eV": 0.0}, "ground_state": {"method": "r²SCAN", "program": "dft", "energy_above_hull_meV_per_atom": 0, "magnetic_order": "none"}, "notes_on_the_results": {"notes": ["Two bands meet at the conduction bottom, to within 5 meV.", "HSE06 puts the conduction bottom at Γ, so the electrons' masses may differ from these.", "HSE06 puts the valence top at Γ, so the holes' masses may differ from these.", "With spin–orbit coupling the conduction bottom is at Γ, so the electrons' masses may differ from these.", "The remaining notes are on the crystal's structure and ground state.", "The ground state's band edges weren't searched for again with spin–orbit coupling, so its gap with that may be too wide."]}, "run_times": {"this_property": ["r²SCAN single point with band energies, 6 runs (24 atoms, 3×3×3 k-mesh): from 16 s (bands at 32 k-points) to 80 s (bands at 320 k-points) on 16 vCPUs, summing to 4.5 min.", "r²SCAN single point with band energies (24 atoms, 3×3×3 k-mesh, bands at 1 k-point): 38 s on 4 vCPUs (Intel Xeon).", "BoltzTraP2, band interpolation and Boltzmann transport (24 atoms, 13 bands, 732 irreducible k-points): 14 s on 4 vCPUs (Intel Xeon).", "Together these used 75 vCPU-minutes."]}}